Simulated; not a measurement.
{"formula": "NaCuSc2Cl8", "space_group": "P-1", "property": "effective masses", "method": {"name": "r²SCAN+rVV10 without spin–orbit coupling or phonons, as the bare bands' conductivity masses, averaged over each edge's carriers at 300 K", "program": "The DFT code and BoltzTraP2 26.3.1"}, "notes": ["A carrier's mass is the harmonic mean over directions.", "The distance to the next band is the least at one k-point, among the states within 0.1 eV of the edge.", "A density-of-states mass gives the effective density of states at 300 K, and can lie under the conductivity mass where a band isn't parabolic.", "Values are capped at 50 mₑ. A heavier mass is only rough, and the interpolation's noise can make it far too light.", "The remaining notes are on the crystal's structure and ground state.", "r²SCAN binds monovalent Cu in halides too weakly against divalent Cu and the metal, by 0.3 to 0.5 eV for each Cu atom in our tests against measurement. So it makes the real CuCl, CuBr and CuI unstable, and halides with less Cu too stable.", "r²SCAN+rVV10 puts Cu's and Ag's filled d levels too high, so such a compound's gap is typically 1 to 2 eV too narrow, and can close."], "caution": "Some of these results are doubtful; see the notes after them.", "values": {"electron_mass_mₑ": 2.0, "electron_masses_by_direction_mₑ": {"along c": 0.73, "at 5° from [1−10]": 8.9, "at 4° from [110]": "over 50"}, "electron_mass_within_layers_mₑ": 1.4, "electron_density_of_states_mass_mₑ": 5.2, "effective_density_of_conduction_states_at_300_K_per_cm3": 3e+20, "conduction_bottom_at": "Γ", "distance_to_the_next_conduction_band_eV": 0.4, "hole_mass_mₑ": 13, "hole_masses_by_direction_mₑ": {"at 8° from [1−10]": 7.2, "at 2° from the normal to the ab plane": 15, "at 13° from [110]": "over 50"}, "hole_mass_within_layers_mₑ": 14, "hole_density_of_states_mass_mₑ": 9.3, "effective_density_of_valence_states_at_300_K_per_cm3": 7.1e+20, "valence_top_at": "Γ", "distance_to_the_next_valence_band_eV": 0.38}, "structure": {"cell": {"a": 6.236, "b": 6.785, "c": 7.433, "alpha": 85.38, "beta": 89.75, "gamma": 66.79}, "sites": [["Na", "1a", 0, 0, 0], ["Cu", "1b", 0, 0, 0.5], ["Sc", "2i", 0.0154, 0.4893, 0.2552], ["Cl", "2i", 0.1983, 0.759, 0.7202], ["Cl", "2i", 0.2497, 0.274, 0.0049], ["Cl", "2i", 0.2571, 0.273, 0.5285], ["Cl", "2i", 0.2482, 0.6982, 0.2476]], "relaxed_in": "r²SCAN+rVV10", "starting_structure": "a calculated one from the Alexandria database"}, "ground_state": {"method": "r²SCAN+rVV10", "program": "dft", "energy_above_hull_meV_per_atom": 53, "magnetic_order": "none"}, "notes_on_the_results": {"notes": ["Electrons, whose edge lies at Γ: 0.73 mₑ along c, 8.93 at 5° from [1−10] and 120 at 4° from [110], with a harmonic mean of 2.02. Within the layers the mass runs from 0.73 mₑ along c to 24.7 at 5° from b, with a harmonic mean of 1.42. Their density-of-states mass, with all bands and valleys, is 5.22 mₑ. At the edge's own wavevector, the next band lies 0.64 eV higher. Among the states within 0.1 eV of the edge, that vertical distance falls to about 0.40 eV.", "Holes, whose edge lies at Γ: 7.20 mₑ at 8° from [1−10], 15.3 at 2° from the normal to the ab plane and 54 at 13° from [110], with a harmonic mean of 13.5. Within the layers the mass runs from 12.7 mₑ at 15° from b to 15.5 at 15° from the normal to the ab plane, with a harmonic mean of 14.0. Their density-of-states mass, with all bands and valleys, is 9.30 mₑ. At the edge's own wavevector, the next band lies 0.50 eV lower. Among the states within 0.1 eV of the edge, that vertical distance falls to about 0.38 eV.", "The gap of these bands, 1.11 eV, is well under HSE06's with spin–orbit coupling, 2.54, so their edges may be other states than the real ones, or have other shapes."], "on_the_method": {"known_error": "We have no test on bands as narrow as its holes', whose masses depend strongly on the functional, and whose real carriers often hop as small polarons."}}, "run_times": {"this_property": ["r²SCAN+rVV10 single point with band energies, 5 runs (12 atoms, 48 k-points): from 7 s (bands at 92 k-points) to 24 s (bands at 266 k-points) on 16 vCPUs, summing to 76 s.", "BoltzTraP2, band interpolation and Boltzmann transport (12 atoms, 4 bands, 620 irreducible k-points): 6 s on 4 vCPUs (AMD EPYC).", "Together these used 21 vCPU-minutes."]}}